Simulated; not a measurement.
{"formula": "Rb3Gd(PO4)2", "space_group": "P-3m1", "property": "magnetic ground state among collinear orders", "method": {"name": "r²SCAN", "program": "dft", "known_error": "On compounds whose moments are Gd's in our tests, it told rightly whether a magnet has a net moment or is an antiferromagnet in 74 of 88, and gave a net moment to 14 of the 68 antiferromagnets. Its competing phases and elements may have used any of our builds. Put on one zero, their energies agreed within 0.13 meV per atom in nine of ten, but about one magnetic run in fifty ended in another state."}, "notes": ["The moments are spins alone, and a site's is that within a sphere whose radius is about 0.4 of its atom's shortest bond.", "The gap in r²SCAN is typically 20 to 30% too narrow, by our tests."], "caution": "Some of these results are doubtful; see the notes after them.", "structure": {"cell": {"a": 5.752, "c": 8.078}, "sites": [["Rb", "1a", 0, 0, 0], ["Rb", "2d", "1/3", "2/3", 0.2536], ["Gd", "1b", 0, 0, 0.5], ["P", "2d", "1/3", "2/3", 0.7309], ["O", "2d", "1/3", "2/3", 0.9181], ["O", "6i", 0.1871, 0.8129, 0.6635]], "relaxed_in": "r²SCAN", "starting_structure": "a calculated one, made by putting other elements into a structure from the Materials Project or the Crystallography Open Database and relaxing it with the learned potential PET-OMat"}, "values": {"magnetic_order": "ferromagnetic", "kind_of_order_is_decided_in_this_method": false, "net_moment_μB_per_formula_unit": 7.0, "magnetisation_T": 0.35, "site_moments_μB": {"Gd": 6.86}, "list_of_orders": [{"order": "spins opposed in 2/3 of the Gd–Gd pairs at 5.75 Å and all at 8.08 Å", "energy_meV_per_magnetic_atom": -0.1}, {"order": "spins opposed in 2/3 of the Gd–Gd pairs at 5.75 Å and none at 8.08 Å", "energy_meV_per_magnetic_atom": -0.1}, {"order": "parallel spins", "energy_meV_per_magnetic_atom": 0}, {"order": "spins opposed in none of the Gd–Gd pairs at 5.75 Å and all at 8.08 Å", "energy_meV_per_magnetic_atom": 0.0}]}, "ground_state": {"method": "r²SCAN", "program": "dft", "energy_above_hull_meV_per_atom": 0}, "notes_on_the_results": {"notes": ["By their coarse meshes of k-points, the list's energies can be several meV off.", "The lowest orders that were compared lie within 1 meV per magnetic atom of each other, so in this method the crystal would order only below about 10 K, if at all, unless other pairs of spins couple more strongly.", "The magnetic order is undecided, since the lowest states are too close to rank with confidence. One of them has opposed spins and no net moment, and the values are for another.", "No state is clearly lower than this one, of those found from four collinear starts. The list's distances and energies, per Gd, are from rougher runs with fewer k-points, on the structure relaxed from parallel spins. With the full k-points, and relaxed only where that promised a gain, the best other state lies 0.1 meV per Gd lower. That is so slight that parallel spins are shown by convention."]}}